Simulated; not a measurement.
{"formula": "Ba2AgAl3", "space_group": "Cm", "property": "optical response and colour of a metal", "method": {"name": "r²SCAN", "program": "dft", "known_error": "In our tests on 21 metals, its reflectance near 633 nm missed the measured one by 4 percentage points in the median, but by 19 to 28 in copper, TiN and AuAl₂, and in an earlier test by 38 in VN."}, "notes": ["The spectrum is that of independent particles, without local fields or spin–orbit coupling. The free electrons' damping isn't calculated, but taken as 0.1 eV. The transitions between bands are smeared by 0.1 eV, and their lifetimes, which would smooth peaks and dips, are left out.", "A reflectance is a flat surface's at normal incidence, and the colour is that of its mirror reflection in daylight. They and ε are means over polarisations. The film is free-standing and has that mean ε, and the sunlight is AM1.5G. The sphere is far smaller than the wavelength, and a value for a range is a mean over photon energy. The dip is the lowest clear local minimum from 390 to 750 nm, and its place is only rough.", "The lowest plasmon is taken as the first energy at which ε₁ rises through zero with an ε₂ under 2, or under 5 if that zero is sharp. The strongest peak of energy loss can lie far higher. Over 8 eV ε₁ often grazes zero, so the plasmon can be many eV wide, and another zero could have counted. Its energy hasn't been tested against measurement."], "caution": "The crystal's structure or ground state is in some doubt; see the notes after the results.", "structure": {"cell": {"a": 11.986, "b": 4.542, "c": 8.205, "beta": 128.13}, "sites": [["Ba", "2a", 0, 0, 0], ["Ba", "2a", 0.1243, 0, 0.6773], ["Ag", "2a", 0.3363, 0, 0.4795], ["Al", "2a", 0.4262, 0, 0.2532], ["Al", "2a", 0.7088, 0, 0.4307], ["Al", "2a", 0.7824, 0, 0.1723]], "relaxed_in": "r²SCAN", "starting_structure": "a guess, made by putting other elements into a known structure and scaling its cell"}, "values": {"unscreened_plasma_energy_of_free_electrons_eV": 3.08, "least_unscreened_plasma_energy_over_polarisations_eV": 1.86, "polarisation_of_plasmon_and_onset": "in the direction in which the crystal conducts best", "lowest_plasmon_eV": 9.98, "interband_onset_eV": null, "reflectance_percent": {"450 nm": 45, "550 nm": 49, "633 nm": 47, "650 nm": 48}, "permittivity_at_633_nm": {"ε1": 2.6, "ε2": 14}, "dip_in_reflectance": {"wavelength_nm": 440, "reflectance_percent": 45}, "interband_ε2": {"0.5 eV": 43, "0.75 eV": 33, "1 eV": 22, "1.25 eV": 18, "1.5 eV": 16, "2 eV": 15, "3 eV": 12, "5 eV": 4.1}, "colour_CIELAB": {"L*": 75, "a*": -1, "b*": 2, "C*": 3}, "sunlight_absorbed_by_an_opaque_piece_percent": 48, "daylight_through_a_10_nm_film_percent": 31, "width_of_hyperbolic_range_eV": 0.0, "absorption_of_a_small_sphere_in_water_um2_per_um3": {"400 to 700 nm": 18, "700 to 1350 nm": 7.2}, "mean_interband_ε2_from_800_to_2500_nm": 26}, "ground_state": {"method": "r²SCAN", "program": "dft", "energy_above_hull_meV_per_atom": 46, "magnetic_order": "none"}, "notes_on_the_results": {"notes": ["The free electrons' plasma energy is 3.08 eV (3.7 along b, 3.4 at 14° from a and 1.9 at 24° from c). The plasmon is given for light polarised in the direction in which the crystal conducts best. With the transitions between bands, the lowest plasmon lies at 9.98 eV, where that polarisation's ε₁ rises through zero and ε₂, with the free electrons' part, is 0.59.", "For light polarised in the direction in which the crystal conducts best, the ε₂ of the transitions between bands is already over 1 at 0.3 eV, the lowest energy that is looked at, so no onset is given. A clear window, in which it stays under 1 just above the plasmon, is looked for only where the plasmon lies under 5 eV.", "At 633 nm, by axis, ε is −3.7 + 14i along b, 1.9 + 15i at 20° from a and 9.5 + 14i at 18° from c. Depending on the polarisation, the reflectance runs from 43 to 54%, a contrast of 11 points.", "The absorption of a small sphere of it in water has no strong, clear peak between 0.5 and 5 eV, but rises to 129 μm² per μm³ by 5 eV. The sphere's plasmon needs ε₁ near −3.5 and a small ε₂.", "From 0.3 eV, the lowest energy that is looked at, to 3.32 eV, ε₁ is negative for one polarisation and positive for another. But to count as hyperbolic it has to be larger in size than ε₂ in both, and no such range is 0.05 eV wide. Within that stretch it comes nearest at 0.38 eV, where ε is −57 + 74i at 24° from a and 20 + 39i at 14° from c.", "The remaining notes are on the crystal's structure and ground state.", "The crystal's relaxation moved far from the starting structure."]}, "run_times": {"this_property": ["r²SCAN single point with independent-particle optics (6 atoms, 360 k-points, 83 bands, k·p interpolation between the k-points): 89 s on 4 vCPUs (AMD EPYC)."]}}